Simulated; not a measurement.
{"material": "amorphous Fe₈₂B₁₃Nb₅", "nominal_atomic_percent": {"B": 13.0, "Fe": 82.0, "Nb": 5.0}, "how_its_cells_were_made": "The learned potential PET-OMat-S 1.0 cooled 4 melts of about 100 atoms (starting temperature 2400 to 2600 K) at 67 to 71 K/ps, with its pressure corrected to DFT's, to 45% of their starting temperature, and then to 300 K in a few ps. VASP, in r²SCAN at one k-point, with collinear spin from a ferromagnetic start, then relaxed each glass's atoms and volume at 0 K. So fast a quench leaves more disorder than a real glass has, and the composition may really crystallise or unmix.", "cell": "Number 1 of 4. One cell's values scatter about the glass's.", "atoms_in_the_cell": {"B": 13, "Fe": 82, "Nb": 5}, "structure": {"method": "A learned potential's quench, relaxed in r²SCAN by VASP.", "cubic_cell_side_angstrom": 10.456, "positions_angstrom": {"B": [[1.49, 6.8, 5.26], [3.75, 2.15, 6.0], [2.35, 0.04, 1.62], [7.14, 1.51, 9.28], [5.41, 0.02, 0.72], [8.39, 8.27, 7.87], [3.71, 2.74, 9.94], [1.48, 9.53, 6.96], [6.5, 0.6, 4.55], [9.42, 1.12, 7.28], [1.93, 3.02, 8.69], [8.68, 3.61, 4.1], [5.72, 6.63, 10.18]], "Fe": [[5.53, 6.45, 6.61], [5.14, 7.55, 4.51], [6.43, 7.97, 8.6], [0.13, 3.38, 9.94], [2.2, 1.91, 4.41], [10.45, 6.75, 3.83], [4.67, 8.59, 10.15], [2.0, 3.2, 6.48], [0.82, 9.05, 9.01], [9.29, 9.11, 4.27], [9.97, 6.93, 8.48], [1.29, 6.23, 1.75], [7.88, 6.46, 7.15], [5.71, 2.16, 0.45], [8.08, 0.46, 5.8], [3.68, 6.6, 0.66], [1.38, 3.49, 2.03], [7.53, 5.01, 3.32], [2.85, 7.34, 3.43], [1.65, 4.98, 4.09], [8.85, 4.66, 8.4], [6.98, 9.14, 3.37], [2.71, 10.03, 3.7], [6.71, 2.77, 4.56], [4.44, 9.3, 2.19], [1.07, 8.84, 5.04], [7.67, 2.91, 2.08], [1.46, 7.4, 7.27], [7.2, 4.98, 0.78], [5.04, 9.19, 7.17], [5.13, 3.64, 6.47], [9.81, 2.07, 1.31], [1.79, 6.79, 9.68], [3.06, 5.62, 6.09], [0.59, 10.35, 0.45], [7.19, 8.73, 6.08], [7.61, 2.5, 7.5], [3.43, 4.96, 2.39], [1.76, 1.86, 0.02], [5.55, 0.2, 9.1], [9.15, 2.59, 5.76], [4.83, 4.52, 0.22], [5.41, 5.2, 4.48], [3.65, 4.34, 8.31], [9.69, 7.54, 6.04], [10.05, 5.51, 0.09], [1.15, 5.0, 8.21], [9.84, 9.58, 7.17], [7.47, 4.52, 5.95], [6.75, 8.78, 0.81], [1.22, 0.91, 8.16], [7.56, 6.9, 4.64], [3.66, 3.7, 4.44], [10.37, 2.88, 7.69], [9.68, 4.55, 2.39], [10.38, 7.88, 0.43], [8.12, 3.1, 10.12], [7.59, 10.3, 8.02], [3.23, 8.12, 5.93], [8.78, 9.1, 9.74], [0.19, 2.95, 4.0], [2.38, 8.57, 0.81], [3.45, 0.31, 10.29], [7.6, 0.65, 0.66], [5.52, 3.69, 2.52], [0.81, 0.8, 2.76], [6.3, 5.19, 8.6], [6.1, 0.89, 2.52], [4.93, 9.76, 4.7], [9.4, 1.04, 9.4], [3.05, 9.31, 8.39], [0.39, 0.74, 5.61], [3.97, 6.78, 8.47], [5.58, 2.85, 8.71], [7.98, 6.76, 9.85], [5.64, 1.05, 6.53], [3.55, 1.67, 8.07], [9.11, 9.74, 1.77], [3.0, 0.23, 6.11], [2.36, 4.43, 10.45], [4.62, 1.53, 4.29], [0.71, 8.72, 2.59]], "Nb": [[8.67, 1.13, 3.51], [5.7, 6.65, 2.17], [8.69, 7.17, 2.1], [3.55, 2.06, 1.94], [10.13, 5.06, 5.87]]}}, "density": {"method": "The volume that VASP's r²SCAN gave after the learned potential's quench.", "known_error": "Against 31 measured amorphous metals it was 3% high on average, and its root-mean-square error in a change was 9%.", "g_per_cm3": 7.53}}